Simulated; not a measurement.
{"formula": "Ca3Ni2P3", "space_group": "Cmcm", "property": "Bader charges", "method": {"name": "r²SCAN, with Bader's analysis of the density", "program": "our DFT code", "known_error": "In our tests on over 100 crystals, our DFT code's and VASP's mean charges of an element differed by 0.01 e in the median, and by about 0.3 e at most, in perchlorates, where our DFT code's match a calculation with all the electrons."}, "notes": ["Sites are numbered by element in the order of the structure's list, and are given only where an element's atoms differ by 0.05 e or more.", "A Bader charge is not an oxidation state: in a salt it's usually smaller, and in an alloy it also counts how the atoms share the space.", "Our own script averages the atoms' charges, and gives any maximum of the density on a bond between two like atoms of a non-metal or metalloid to those atoms.", "Electrons between the atoms, as in an electride, count as an atom's unless the density has a maximum there."], "caution": "The crystal's structure or ground state is in some doubt; see the notes after the results.", "structure": {"cell": {"a": 3.986, "b": 10.695, "c": 13.656}, "sites": [["Ca", "4c", 0, 0.1456, 0.25], ["Ca", "8f", 0, 0.4242, 0.1054], ["Ni", "8f", 0, 0.2768, 0.5931], ["P", "4c", 0, 0.8365, 0.25], ["P", "8f", 0, 0.1482, 0.0449]], "relaxed_in": "r²SCAN", "starting_structure": "a calculated one from the Alexandria database"}, "values": {"mean_charges_e": {"Ca": 1.37, "Ni": -0.19, "P": -1.24}, "charges_of_unlike_sites_e": {"P1": -1.62, "P2": -1.05}, "mean_basin_volumes_Å3": {"Ca": 13.5, "Ni": 15.0, "P": 25.0}}, "ground_state": {"method": "r²SCAN", "program": "our DFT code", "energy_above_hull_meV_per_atom": 98, "magnetic_order": "none"}, "notes_on_the_results": {"notes": ["The remaining notes are on the crystal's structure and ground state.", "Another structure of this formula, one from Alexandria in space group Cmcm too but with its atoms arranged differently, lies 36 meV per atom below the crystal."]}, "run_times": {"this_property": ["Our DFT code, r²SCAN single point with Bader charges (16 atoms, 324 k-points): 24 s on 16 vCPUs (Intel Xeon)."]}}